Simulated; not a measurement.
{"formula": "Sr4CaY3Te8", "space_group": "R-3m", "property": "plasma frequency and Fermi velocity", "method": {"name": "r²SCAN+rVV10", "program": "The DFT code and BoltzTraP2 26.3.1", "known_error": "In our tests on 28 metals, its plasma frequencies missed the measured ones by 13% in the median and were mostly too high, most of all in the magnets Fe and FeSn, at 1.7 and 2.6 times the measured."}, "notes": ["BoltzTraP2 interpolated the bands from 146 irreducible k-points. The sums over the Fermi surface are at 300 K, without spin–orbit coupling. The plasma frequency is Drude's, unscreened. All electrons are taken to have one mean free path λ, which isn't calculated. Correlations that make electrons heavier are left out."], "structure": {"cell": {"a": 8.994, "c": 22.394}, "sites": [["Sr", "3a", 0, 0, 0], ["Sr", "9e", 0.5, 0, 0], ["Ca", "3b", 0, 0, 0.5], ["Y", "9d", 0.5, 0, 0.5], ["Te", "6c", 0, 0, 0.244], ["Te", "18h", 0.1653, 0.8347, 0.0891]], "relaxed_in": "r²SCAN+rVV10", "starting_structure": "a calculated one from the Alexandria database"}, "values": {"plasma_frequency_eV": 3.28, "rms_fermi_velocity_1e5_m_per_s": 5.81, "resistivity_times_mean_free_path_1e-16_ohm_m2": 28.2, "lowest_plasma_frequency_eV": 2.9, "highest_plasma_frequency_eV": 3.46, "resistivity_times_mean_free_path_along_best_axis_1e-16_ohm_m2": 26.1, "resistivity_times_mean_free_path_along_worst_axis_1e-16_ohm_m2": 33.5}, "ground_state": {"method": "r²SCAN+rVV10", "program": "dft", "energy_above_hull_meV_per_atom": 33, "magnetic_order": "none"}, "notes_on_the_results": {"notes": ["The plasma frequency is 3.46 eV in the ab plane and 2.90 along c, with a root mean square of 3.28. On their own k-mesh, these sums have 0.40 states per eV and atom at the Fermi level.", "The resistivity times λ is 26.1 × 10⁻¹⁶ Ω m² in the ab plane and 33.5 along c, with a harmonic mean of 28.2."]}, "run_times": {"this_property": ["r²SCAN+rVV10 single point with band energies, 5 runs (16 atoms, 108 k-points): from 11 s (bands at 28 k-points) to 41 s (bands at 320 k-points) on 16 vCPUs (AMD EPYC), summing to 1.9 min.", "BoltzTraP2, band interpolation and Boltzmann transport, 3 runs (16 atoms, 4 bands): from 3 s (28 irreducible k-points) to 3 s (146 irreducible k-points) on 4 vCPUs (AMD EPYC), summing to 9 s.", "Together these used 31 vCPU-minutes."]}}